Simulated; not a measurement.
{"formula": "HfCo2", "space_group": "Fd-3m", "property": "surface energy and work function", "of": {"face": "(1 0 0)", "termination": "half a plane of Hf, with 2 Co at 0.86 Å beneath it as cut"}, "method": {"name": "r²SCAN on a slab", "program": "dft", "known_error": "In our r²SCAN tests on four faces of Fe and Ni, work functions were 0.25 to 1.0 eV too low, and Fe's mean surface energy matched measurement; other magnets' are untested."}, "notes": ["The slab was started in the crystal's magnetic order, and no other was tried at the face.", "The surface stress is rough: in our test on one face of a metal, it went from 0.8 to 1.9 N/m with the mesh and the thickness.", "The moments are sizes, for each element's outermost atoms, however deep those lie. Each is within a sphere whose radius is about 0.4 of its atom's shortest bond, so a change in that bond at the face changes the value by that alone.", "The cut leaves half of one plane on each side, and a face that ends in a whole plane can have very different values.", "The cut breaks 42.1 Hf–Co (2.86 Å), 16.8 Co–Co (2.44 Å) and 8.4 Hf–Hf (2.98 Å) bonds per nm², for the two new faces together.", "The slab is bare and stoichiometric. A learned potential (PET-OMat) chose its cut and starting positions, from which r²SCAN relaxed it. A reconstruction may have been missed, and no other thickness was tried.", "The values leave out spin–orbit coupling.", "The remaining notes are on the crystal's structure and ground state.", "r²SCAN puts the magnetic metals Cr, Fe and Co too low in energy beside many of their compounds, so one that has been made can seem unstable, most of all where that element is among its competing phases.", "r²SCAN can give a metal moments that are too large, or that the real one lacks, and can choose the wrong order."], "caution": "The crystal's structure or ground state is in some doubt; see the notes after the results.", "structure": {"origin_choice": 2, "cell": {"a": 6.89}, "sites": [["Hf", "8a", 0.125, 0.125, 0.125], ["Co", "16d", 0.5, 0.5, 0.5]], "relaxed_in": "r²SCAN", "starting_structure": "a measured one from the Crystallography Open Database", "slab": {"atoms": 36, "thickness_A": 10.3, "surface_cell": {"a": 6.89, "b": 6.89, "gamma": 90.0}}}, "values": {"surface_energy_J_per_m2": 2.59, "work_function_eV": 3.82, "tensile_surface_stress_averaged_over_directions_N_per_m": 1.3, "outer_atoms_move_out_from_slab_middle_A": {"Hf": -0.31}, "moment_within_spheres_of_topmost_atoms_μB": {"Co": 1.54}, "their_moment_within_spheres_in_the_crystal_μB": {"Co": 1.34}}, "ground_state": {"method": "r²SCAN", "program": "dft", "energy_above_hull_meV_per_atom": 22, "magnetic_order": "ferromagnetic"}, "notes_on_the_results": {"notes": ["Another cut of this face gives 2.64 J/m², as the mean of its two sides.", "The remaining notes are on the crystal's structure and ground state.", "Learned potentials relaxed some other structures of this formula and put them higher, and DFT didn't calculate them, so one may still be lower."]}, "run_times": {"this_property": ["The learned potential PET-OMat, first guess at the structure, which DFT may not use (6 atoms): 12 s on 4 vCPUs (AMD EPYC).", "The learned potential PET-OMat, screening and relaxations of candidate slabs, 4 runs (at most 96 atoms): from 35 s (1 face) to 2.2 min (7 faces) on 16 vCPUs, summing to 4.1 min.", "r²SCAN relaxation in a fixed cell, 7 runs (spin-polarised, cell with vacuum): from 67 s (18 atoms, 64 k-points, 5 steps) to 22 min (60 atoms, 24 k-points, 9 steps) on 16 vCPUs (AMD EPYC), summing to 61 min.", "r²SCAN single point, 9 runs (spin-polarised): from 76 s (12 atoms, 1,216 k-points) to 7.0 min (36 atoms, 84 k-points, cell with vacuum) on 16 vCPUs (AMD EPYC), summing to 32 min.", "r²SCAN single point, 3 runs (6 atoms, spin-polarised): from 2.0 min (2,448 k-points) to 5.8 min (2,592 k-points) on 4 vCPUs (AMD EPYC), summing to 10 min.", "r²SCAN single point (60 atoms, 48 k-points, spin-polarised, cell with vacuum): 8.1 min on 32 vCPUs (AMD EPYC).", "Together these used 31 vCPU-hours.", "These runs were for 7 cuts of its faces together."]}}